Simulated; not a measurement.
{"formula": "SrPd2Ag4", "space_group": "I4/mmm", "property": "electric field gradients and quadrupole couplings", "method": {"name": "r²SCAN", "program": "our DFT code", "known_error": "In our tests on 74 crystals, 83 quadrupole couplings of various elements lay typically 10% from the measured ones, and within 25% four times in five, though small ones can be far off."}, "notes": ["The gradients are for atoms at rest. Vzz is the tensor's principal value of largest size. A coupling is the size of eQVzz/h, for the isotope's tabulated quadrupole moment Q (Stone, IAEA, INDC(NDS)-0833, 2021).", "The gradient at Pd is what is left of large parts that cancel. In our repeats of gradients over 0.3 × 10²¹ V/m² that passed our other checks, our DFT code's and VASP's sizes differed by over a quarter at 3 of 36 sites of Pd and 12 of 55 of Pt."], "caution": "Some of these results are doubtful; see the notes after them.", "structure": {"cell": {"a": 7.012, "c": 5.461}, "sites": [["Sr", "2a", 0, 0, 0], ["Pd", "4d", 0, 0.5, 0.25], ["Ag", "8h", 0.3033, 0.3033, 0]], "relaxed_in": "r²SCAN", "starting_structure": "a calculated one from the Alexandria database"}, "values": {"sites": {"Sr": {"Vzz_1e21_V_per_m2": 0.51, "asymmetry": 0.0, "isotope": "87Sr", "quadrupole_coupling_size_MHz": 3.73, "highest_NQR_line_MHz": 0.621}, "Pd": {"Vzz_1e21_V_per_m2": -3.66, "asymmetry": 0.0, "Vzz_axis": "along c (towards a neighbouring Pd)", "isotope": "105Pd", "quadrupole_coupling_size_MHz": 58.4, "highest_NQR_line_MHz": 17.5}, "Ag": {"Vzz_1e21_V_per_m2": 9.89, "asymmetry": 0.98}}}, "ground_state": {"method": "r²SCAN", "program": "our DFT code", "energy_above_hull_meV_per_atom": 60, "magnetic_order": "none"}, "notes_on_the_results": {"notes": ["By Löwdin's projections, Pd's d orbitals hold 9.50 electrons, and dxy + dx²−y² − (dxz + dyz)/2 − dz² is +0.03, with z along the axis of Vzz. These counts move charge from anions to cations, so they compare only between sites with like neighbours, and to about 0.03 electron. A positive imbalance makes Vzz more positive, but uneven p orbitals, which aren't counted, often outweigh it.", "At Sr and Ag, a coarser mesh of k-points may change the gradient by up to a quarter, or by 0.04 × 10²¹ V/m² where it is small.", "Where the asymmetry is near 1, Vzz's sign and axis say little."]}, "run_times": {"this_property": ["Our DFT code, r²SCAN single point with electric field gradients (7 atoms, 2,880 k-points): 13 s on 16 vCPUs (AMD EPYC).", "Our DFT code, r²SCAN single point with electric field gradients (7 atoms, 1,372 k-points): 23 s on 4 vCPUs (AMD EPYC).", "Our DFT code, r²SCAN single point (7 atoms, 9×9×9 k-mesh): 22 s on 4 vCPUs (AMD EPYC).", "Together these used 6.5 vCPU-minutes."]}}